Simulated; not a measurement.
{"material": "amorphous SiO₂/largely crystalline HfO₂ with an oxide layer of W", "family": "dipole layers between amorphous silica and largely crystalline hafnia", "design": {"dopant": "W", "codopant": null, "share": 50}, "added_cations_1e14_per_cm2": {"W": 7.26}, "method": "Learned potentials made this structure. NEP89 quenched the two films, and PET-MAD relaxed them, and then, with every mass set to 25 u, melted the middle of the stack at 5000 K, held it at 3200 K for 4.5 ps, cooled it to 1400 K in 9 ps and then to 100 K, and relaxed it. r²SCAN at 500 eV (PAW, Γ point, dipole correction) then relaxed it for up to 12 steps, towards 0.12 eV/Å. Atoms tagged 0 stayed where the potentials put them, and those tagged 2 moved as one body. The undoped stacks' and crystalline oxides' values were calculated beforehand in the DFT code, with the same PAW files. A threshold shift is the vacuum step of a blank, which is the same stack with a layer of HfO₂, less this stack's.", "check_against_measurements": "This method missed its check: for six elements, differences between mean shifts were 0.32 V off, where 0.25 was allowed and predicting no change gives 0.44. That supports a large change's direction, and not its size. The other quantities are unchecked. No measured shift was compared for W.", "limits": "There is no silicon channel, gate metal or fixed charge, and the layer was put at the interface by hand. The potentials have no explicit long-range electrostatics. PET-MAD's energies favour large dipoles more than r²SCAN's do, so it probably exaggerates differences between layers. The slab's free faces can set its gap. The melt's height is fixed by an assumed volume for each oxide, which the added thickness mostly repeats.", "note": "This is one small glass. Its step scatters from glass to glass by 0.6 to 1.2 V, depending on the layer, so only the mean of many is a prediction. A state's shares are as the DFT code divides it among the atoms, and another division would give other shares.", "zero_of_the_shifts": "The blank only adds HfO₂ to HfO₂, which should shift nothing, yet its vacuum step lies 0.26 ± 0.05 V from that of the stack with no layer, for an unknown cause. So the zero of these shifts is unsure by about that much, and those from the blank were mostly more negative than the measured ones. This layer's mean shift is negative from the blank and positive from the stack with no layer, so the calculation doesn't show which way it moves a threshold.", "threshold_shift_of_all_cells_V": {"mean": -0.239, "standard_error": 0.08, "cells": 127, "mean_from_the_stack_with_no_layer": 0.022}, "r2SCAN": {"vacuum_step_hafnia_less_silica_eV": -1.772, "slab_gap_eV": 2.148, "highest_filled_state_shares": {"O": 0.95, "Si": 0.05, "Hf": 0.0, "W": 0.0}, "lowest_empty_state_shares": {"O": 0.39, "Si": 0.0, "Hf": 0.03, "W": 0.57}, "threshold_shift_V": 0.506, "largest_force_left_eV_per_angstrom": 0.11, "dopants": {"W": {"effective_coordination_number": 4.46, "oxygen_bond_angstrom": 1.83, "share_of_its_oxygens_on_Si": 0.21, "share_of_its_oxygens_on_Hf": 0.45}}, "Si_O_Si_bridges": 45, "oxygens_on_one_Si": 7, "O_O_bonds": 0}, "structure_from_the_learned_potentials": {"cell_angstrom": [10.5, 10.5, 31.0], "elements": "O O Si O O O O O O Si Si O Si Si Si O O O Si O O O Si O O O Si Si O O Si O O O Si O Si O O Si O O O O O Si O Si O Si Si O O Si Si Si O O O O O Si O O O O Si Si O O O O Hf O O Hf Hf O O Hf O O O Hf O O O O O O O O O Hf O O O Hf Hf O O Hf O Hf O O Hf O Hf O Hf O O O Hf O Hf Hf O O O O O Hf Hf O Hf Hf Hf Hf O O O O O O Hf O O O O Hf O O W W O W W O O O W O W O O O O O O W O O O O W O O O O O O O O O", "tags": "01111011100000101111101111100001011011100010001001100011011011101101010121122121111122211211222211222111122221212111122222112112111111221122222211111111111111111111111111111111", "positions_angstrom": [[4.499, 5.243, 8.185], [2.229, 2.669, 9.591], [6.192, 2.86, 13.576], [10.463, 3.272, 12.569], [0.458, 7.682, 12.344], [5.368, 9.921, 8.014], [6.76, 4.142, 12.815], [0.222, 5.426, 11.162], [7.923, 5.756, 11.374], [0.792, 3.009, 8.835], [7.914, 2.068, 6.561], [8.447, 5.785, 8.694], [2.76, 0.124, 5.82], [0.438, 2.083, 6.05], [8.19, 6.64, 10.058], [2.792, 8.955, 5.407], [4.138, 5.95, 15.696], [7.094, 7.88, 10.117], [1.559, 8.618, 13.066], [5.774, 5.153, 10.423], [9.581, 7.51, 10.111], [0.823, 3.657, 5.666], [3.062, 8.207, 10.55], [6.241, 1.087, 10.001], [6.21, 7.13, 12.494], [8.007, 9.124, 12.305], [2.676, 2.029, 11.012], [3.788, 9.513, 8.208], [1.086, 4.467, 8.116], [6.609, 2.054, 5.556], [2.963, 7.455, 6.238], [4.306, 7.26, 10.159], [4.731, 3.863, 5.93], [7.132, 2.541, 14.863], [4.411, 5.669, 9.752], [4.02, 1.155, 5.402], [3.272, 4.699, 12.139], [1.698, 7.468, 10.074], [3.907, 1.021, 11.036], [8.201, 5.135, 7.237], [9.337, 1.757, 5.807], [6.716, 5.608, 6.668], [1.314, 1.287, 11.494], [8.079, 3.522, 7.265], [2.84, 0.066, 7.44], [6.01, 0.874, 8.43], [5.977, 1.592, 12.596], [5.057, 2.26, 6.088], [9.622, 5.495, 6.467], [10.408, 2.091, 11.462], [5.439, 0.707, 11.357], [3.342, 8.028, 7.715], [1.396, 0.926, 5.36], [5.08, 5.308, 6.655], [0.384, 7.007, 10.858], [6.273, 5.502, 11.984], [7.493, 1.018, 7.751], [2.856, 8.679, 12.107], [4.622, 5.324, 12.68], [1.676, 6.366, 6.255], [3.122, 5.069, 10.541], [0.409, 4.813, 12.647], [10.15, 2.736, 9.974], [4.261, 6.503, 5.857], [3.29, 9.554, 9.725], [7.958, 6.364, 15.727], [0.707, 5.04, 6.604], [6.671, 8.389, 11.613], [0.707, 1.94, 7.632], [3.136, 3.089, 12.141], [5.08, 1.998, 7.701], [5.612, 9.615, 11.611], [9.062, 4.637, 24.101], [2.115, 4.762, 21.934], [0.447, 4.876, 19.868], [3.81, 2.05, 25.206], [7.31, 2.051, 25.208], [7.489, 3.54, 19.186], [5.56, 5.999, 25.581], [0.079, 0.93, 21.452], [9.045, 10.14, 22.1], [2.076, 7.277, 21.464], [8.861, 1.315, 17.501], [9.237, 8.654, 19.429], [0.306, 8.773, 23.825], [9.063, 3.194, 25.63], [3.81, 8.772, 23.822], [1.89, 5.302, 17.655], [1.982, 10.089, 18.359], [3.814, 6.051, 23.623], [9.489, 4.63, 17.662], [7.26, 5.61, 20.199], [7.305, 8.771, 23.823], [9.055, 9.885, 24.108], [7.308, 6.052, 23.623], [9.056, 0.751, 25.581], [0.281, 9.738, 20.273], [2.112, 8.903, 20.154], [5.558, 9.889, 24.111], [7.315, 3.522, 23.815], [2.059, 3.192, 25.624], [7.315, 3.68, 21.256], [5.544, 10.085, 21.974], [2.067, 3.35, 20.27], [6.193, 0.237, 19.573], [0.311, 6.053, 23.621], [5.563, 4.639, 24.099], [5.559, 0.754, 25.587], [0.307, 7.296, 25.211], [7.438, 9.338, 17.542], [3.809, 7.297, 25.211], [0.666, 9.95, 13.394], [9.054, 8.44, 25.635], [5.604, 4.798, 21.993], [3.976, 5.837, 17.978], [3.312, 7.788, 17.26], [7.53, 6.837, 21.699], [0.309, 2.049, 25.205], [2.058, 5.997, 25.577], [3.813, 3.521, 23.813], [2.059, 0.75, 25.578], [0.306, 0.802, 23.622], [7.365, 8.418, 20.316], [7.356, 0.598, 21.388], [7.305, 7.296, 25.212], [0.124, 6.787, 16.452], [0.408, 6.113, 21.537], [2.058, 9.884, 24.106], [5.391, 8.832, 20.288], [3.916, 6.053, 21.416], [10.03, 9.489, 17.724], [3.775, 10.012, 20.111], [8.786, 2.175, 21.46], [6.032, 6.046, 18.044], [3.816, 0.802, 23.624], [2.058, 8.44, 25.634], [3.774, 1.002, 21.481], [8.564, 0.183, 19.659], [7.306, 0.802, 23.624], [0.311, 3.522, 23.811], [5.556, 8.443, 25.64], [2.062, 4.636, 24.099], [9.059, 5.999, 25.579], [5.561, 3.196, 25.626], [5.815, 3.024, 16.241], [7.408, 0.475, 18.089], [1.817, 2.099, 21.786], [0.503, 0.536, 17.986], [9.478, 6.749, 15.062], [9.338, 8.366, 14.386], [7.118, 4.169, 16.773], [2.109, 10.109, 21.92], [3.59, 7.618, 15.498], [8.813, 6.711, 18.526], [7.622, 5.184, 18.338], [5.507, 7.408, 21.752], [9.334, 0.969, 11.947], [4.86, 3.112, 14.605], [0.64, 1.842, 19.464], [8.924, 4.986, 22.02], [9.984, 5.468, 13.843], [0.275, 5.822, 18.197], [4.011, 7.396, 19.677], [3.498, 4.92, 19.742], [6.062, 2.16, 21.501], [6.002, 1.446, 17.132], [9.276, 10.078, 13.218], [8.618, 0.385, 14.532], [4.878, 8.628, 15.03], [0.656, 7.398, 19.164], [3.645, 2.282, 20.013], [0.951, 1.253, 16.514], [9.45, 7.462, 21.267], [1.955, 5.157, 13.022], [2.036, 7.969, 14.48], [4.557, 3.9, 17.211]]}, "structure_after_r2SCAN": {"cell_angstrom": [10.5, 10.5, 31.0], "elements": "O O Si O O O O O O Si Si O Si Si Si O O O Si O O O Si O O O Si Si O O Si O O O Si O Si O O Si O O O O O Si O Si O Si Si O O Si Si Si O O O O O Si O O O O Si Si O O O O Hf O O Hf Hf O O Hf O O O Hf O O O O O O O O O Hf O O O Hf Hf O O Hf O Hf O O Hf O Hf O Hf O O O Hf O Hf Hf O O O O O Hf Hf O Hf Hf Hf Hf O O O O O O Hf O O O O Hf O O W W O W W O O O W O W O O O O O O W O O O O W O O O O O O O O O", "tags": "01111011100000101111101111100001011011100010001001100011011011101101010121122121111122211211222211222111122221212111122222112112111111221122222211111111111111111111111111111111", "positions_angstrom": [[4.499, 5.243, 8.185], [2.24, 2.673, 9.586], [6.273, 2.814, 13.568], [10.52, 3.18, 12.566], [0.537, 7.622, 12.395], [5.368, 9.921, 8.014], [6.786, 4.131, 12.837], [0.266, 5.369, 11.178], [7.939, 5.727, 11.371], [0.792, 3.009, 8.835], [7.914, 2.068, 6.561], [8.447, 5.785, 8.694], [2.76, 0.124, 5.82], [0.438, 2.083, 6.05], [8.226, 6.623, 10.069], [2.792, 8.955, 5.407], [4.313, 5.8, 15.752], [7.152, 7.879, 10.144], [1.672, 8.532, 13.119], [5.781, 5.11, 10.434], [9.63, 7.462, 10.16], [0.823, 3.657, 5.666], [3.101, 8.178, 10.55], [6.283, 1.074, 9.993], [6.234, 7.097, 12.502], [8.081, 9.025, 12.385], [2.725, 2.001, 10.982], [3.788, 9.513, 8.208], [1.086, 4.467, 8.116], [6.609, 2.054, 5.556], [2.963, 7.455, 6.238], [4.349, 7.243, 10.144], [4.731, 3.863, 5.93], [7.281, 2.47, 14.804], [4.432, 5.649, 9.755], [4.02, 1.155, 5.402], [3.307, 4.658, 12.143], [1.733, 7.434, 10.102], [3.966, 1.002, 11.003], [8.201, 5.135, 7.237], [9.337, 1.757, 5.807], [6.716, 5.608, 6.668], [1.384, 1.223, 11.464], [8.079, 3.522, 7.265], [2.84, 0.066, 7.44], [6.01, 0.874, 8.43], [6.043, 1.56, 12.583], [5.057, 2.26, 6.088], [9.622, 5.495, 6.467], [10.465, 1.998, 11.457], [5.493, 0.685, 11.346], [3.342, 8.028, 7.715], [1.396, 0.926, 5.36], [5.08, 5.308, 6.655], [0.435, 6.954, 10.898], [6.294, 5.473, 11.988], [7.493, 1.018, 7.751], [2.933, 8.613, 12.12], [4.644, 5.292, 12.701], [1.676, 6.366, 6.255], [3.144, 5.061, 10.557], [0.452, 4.723, 12.65], [10.172, 2.672, 9.985], [4.261, 6.503, 5.857], [3.293, 9.534, 9.729], [8.052, 6.257, 15.763], [0.707, 5.04, 6.604], [6.731, 8.362, 11.648], [0.707, 1.94, 7.632], [3.185, 3.05, 12.121], [5.08, 1.998, 7.701], [5.69, 9.601, 11.627], [9.277, 4.318, 24.14], [2.333, 4.452, 21.974], [0.678, 4.63, 19.881], [4.025, 1.731, 25.245], [7.525, 1.732, 25.247], [7.684, 3.261, 19.221], [5.774, 5.68, 25.62], [0.271, 0.654, 21.5], [9.258, 9.834, 22.136], [2.293, 6.963, 21.451], [9.064, 1.047, 17.576], [9.454, 8.392, 19.471], [0.521, 8.455, 23.864], [9.278, 2.876, 25.669], [4.025, 8.454, 23.86], [2.088, 5.047, 17.638], [2.167, 9.88, 18.43], [4.029, 5.732, 23.661], [9.689, 4.365, 17.708], [7.486, 5.336, 20.263], [7.52, 8.453, 23.862], [9.27, 9.567, 24.147], [7.523, 5.734, 23.661], [9.271, 0.432, 25.619], [0.49, 9.473, 20.322], [2.306, 8.621, 20.172], [5.773, 9.57, 24.15], [7.53, 3.204, 23.853], [2.274, 2.873, 25.663], [7.525, 3.379, 21.292], [5.758, 9.774, 22.012], [2.271, 3.038, 20.309], [6.397, -0.064, 19.588], [0.526, 5.734, 23.66], [5.778, 4.32, 24.138], [5.774, 0.435, 25.626], [0.522, 6.977, 25.25], [7.618, 9.114, 17.518], [4.024, 6.978, 25.25], [0.792, 9.872, 13.457], [9.269, 8.122, 25.674], [5.801, 4.476, 22.024], [4.158, 5.611, 18.014], [3.414, 7.574, 17.352], [7.757, 6.559, 21.751], [0.524, 1.731, 25.243], [2.273, 5.678, 25.616], [4.028, 3.202, 23.851], [2.274, 0.432, 25.616], [0.521, 0.483, 23.66], [7.59, 8.154, 20.384], [7.565, 0.282, 21.421], [7.52, 6.978, 25.251], [0.261, 6.546, 16.466], [0.625, 5.806, 21.578], [2.273, 9.565, 24.144], [5.611, 8.514, 20.322], [4.131, 5.73, 21.44], [10.23, 9.216, 17.759], [3.993, 9.685, 20.159], [8.993, 1.875, 21.508], [6.239, 5.78, 18.107], [4.031, 0.483, 23.662], [2.273, 8.121, 25.672], [3.982, 0.683, 21.519], [8.766, -0.095, 19.685], [7.521, 0.484, 23.663], [0.526, 3.203, 23.849], [5.77, 8.125, 25.678], [2.277, 4.317, 24.138], [9.274, 5.68, 25.618], [5.776, 2.878, 25.664], [6.014, 2.832, 16.245], [7.575, 0.232, 18.102], [2.033, 1.795, 21.836], [0.665, 0.289, 18.041], [9.575, 6.628, 15.104], [9.483, 8.275, 14.473], [7.344, 3.948, 16.796], [2.33, 9.791, 21.961], [3.712, 7.459, 15.585], [9.005, 6.447, 18.579], [7.817, 4.916, 18.39], [5.718, 7.099, 21.79], [9.443, 0.833, 11.971], [4.989, 2.977, 14.658], [0.82, 1.594, 19.532], [9.149, 4.675, 22.063], [10.011, 5.377, 13.834], [0.481, 5.568, 18.199], [4.263, 7.069, 19.691], [3.688, 4.624, 19.754], [6.283, 1.849, 21.524], [6.224, 1.228, 17.106], [9.394, 9.959, 13.262], [8.75, 0.305, 14.557], [4.999, 8.503, 15.203], [0.86, 7.154, 19.148], [3.847, 1.97, 20.06], [1.12, 1.026, 16.584], [9.683, 7.159, 21.298], [1.989, 5.082, 13.042], [2.194, 7.862, 14.513], [4.785, 3.692, 17.247]]}, "run_times": ["melt and quench of 2 cells with the learned potential PET-MAD, 64 runs (176 atoms): 2,266 to 5,828 s each on 4 vCPUs (AMD EPYC, Intel Xeon).", "r²SCAN relaxation, 126 runs (176 atoms): 113 to 816 s each on 16 vCPUs (AMD EPYC, Intel Xeon).", "HSE06 single point, 4 runs (176 atoms): 574 to 992 s each on 16 vCPUs (AMD EPYC, Intel Xeon).", "r²SCAN relaxation (176 atoms): 554 s on 16 vCPUs (AMD EPYC)."]}